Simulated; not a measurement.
{"material": "amorphous Sc₀.₈Ba₀.₂O₁.₄ on InSb", "family": "amorphous insulators on silicon, germanium and other cubic channels", "design": {"channel": "InSb", "host": "Sc", "guest": "Ba", "share": 0.2, "nitrogen": 0}, "what": "band alignment of amorphous Sc₀.₈Ba₀.₂O₁.₄ and InSb(001), as the mean of 10 stacks", "method": "A stack is periodic, with two abrupt interfaces on InSb(001), and has no native oxide, interlayer or hydrogen. No fixed charge is added. Both of the channel's faces end in In. The insulator has just enough extra anions to take the electrons of the faces' cut bonds. The insulator was melted and quenched between the faces by the learned potential PET-MAD, with every mass set to 25 u, under restraints that keep the channel whole, its back bonds free of anions, the anions apart and the film unpolarised. Then r²SCAN relaxed it for up to about eight steps at one k-point, with the channel's inner planes held, and lined up the two sides by the potentials at their atoms. The insulator's edges are medians over 6 cells of the glass alone, which PET-MAD quenched and r²SCAN relaxed. They are from PBE0 with 1/ε∞ of exact exchange, in one snapshot of PET-MAD's zero-point and 300 K vibrations. The channel's edges are HSE06's at r²SCAN's lattice, with the valence edge raised as spin–orbit coupling raises r²SCAN's. The code is our DFT code, but for the channel's lattice and spin–orbit shift and the glass's ε∞, which are VASP's. VASP is version 6.6.1, in our patched build r9 for the channel, and our patched build r10 for the permittivity. Stacks and cells of the glass are tested by their structures, with limits of our own, and those that fail are left out of the means. A stack fails if no chain of bonds leads through its insulator, if it holds a molecule of N₂, or if it partly crystallised. A cell of the glass fails for either of the last two reasons, and also counts as partly crystallised if neighbouring cations' bond-order vectors q₆ overlap by over 0.5 on average. One with a bond between two anions is also run in r²SCAN on 2×2×2 k-points, and fails unless it has a gap of at least 0.5 eV there. Any that fail several tests are counted under only one. The method's own check against measurements was made without these tests. PET-MAD gives forces in two ways, as the gradient of its energy and by a quicker direct prediction, which needn't agree with it. The glass alone was quenched with the gradient. The stacks, and the glasses in the method's own check against measurements, were quenched with the direct forces. On average, the middles of the stacks' films are 84% as dense as the glass. The optical permittivity is from r²SCAN in VASP.", "check_against_measurements": {"summary": "This method failed its check, against internal photoemission from one group on 12 channels and photoemission from seven groups on silicon. Between channels, a change in the insulator's conduction edge over the channel's valence edge was 0.68 eV off (root mean square), where 0.5 was allowed and predicting no change gives 0.70. A change of insulator was 0.69 eV off for electrons, against 0.64, and 0.87 for holes, against 0.92. Without silica, both were about twice as far off as predicting no change. Against internal photoemission, the conduction edges of insulators other than silica lay 0.5 eV too low on silicon, on average, and 0.5 eV too high on germanium. Barriers for holes were 0.7 eV too high on average, and Al₂O₃'s and HfO₂'s on silicon 0.9 to 2.3 eV too high. Nine of the alloy channels weren't compared, SiGe among them. The channel's gap, which the barrier for electrons subtracts, is unchecked, as are the density, the permittivity and the bonds.", "properties": {}}, "caveats": ["The potential feels no long-range field, and it sets where the ions near the interface end up, and so the interface's dipole. Melting eight pairs again in r²SCAN moved their mean barriers by up to 0.7 eV, and the standard errors leave that out.", "A stack has a gap if r²SCAN gives it over 0.3 eV at its one k-point. The others are averaged in, and the mean is unsound if they are the majority.", "By our own rule, a cell is partly crystallised if its cations' strongest Bragg peak is over half a perfect crystal's. Glassy ones have 0.15 to 0.4 of it, and some lie between.", "The hybrid's gaps of these glasses can miss those of real films by about 2 eV either way. Silica's is 9.9 eV against a measured 8.9 (Afanas'ev and Stesmans, 2000)."], "caution": "Some of these results are doubtful; see the notes after them.", "percent_of_stacks_with_a_gap": 80.0, "channel_gap_ev": 0.017, "values": {"electron_barrier_ev": 3.261, "hole_barrier_ev": 2.231, "insulator_gap_ev": 5.508, "density_g_cm3": 3.95, "optical_permittivity": 3.772}, "standard_errors_of_sampling": {"electron_barrier_ev": 0.114, "hole_barrier_ev": 0.103, "insulator_gap_ev": 0.091, "density_g_cm3": 0.029, "optical_permittivity": 0.025}, "standard_deviation_between_stacks_ev": 0.287, "with_the_glass_edges_from": {"r2scan": {"electron_barrier_ev": 2.71, "hole_barrier_ev": 1.258}, "hse06": {"electron_barrier_ev": 3.057, "hole_barrier_ev": 1.929}, "dielectric_dependent_pbe0_at_rest": {"electron_barrier_ev": 3.454, "hole_barrier_ev": 2.409}}, "tests_of_the_structures": {"stacks": {"calculated": 10, "passed": 10}, "cells_of_the_glass": {"calculated": 6, "passed": 6}}, "definitions": "The barrier for holes is the channel's valence edge less the insulator's, and that for electrons is the insulator's conduction edge less the channel's. By our own rule, the glass's valence edge passes over one filled level for every 20 anions, which in oxides usually puts it 0.2 to 0.7 eV under the highest, and with nitrogen can put it further. Its conduction edge passes over up to as many empty levels that are spread over fewer than ten atoms.", "notes_on_the_results": {"caveats": ["The channel has next to no gap in this calculation, and any that the real one has would lower the barrier for electrons."]}, "run_times": ["r²SCAN and HSE06 on the channel's crystal in our DFT code (8 atoms): 59 s on 16 vCPUs (AMD EPYC).", "melt and quench of the insulator on the channel with PET-MAD, 10 runs (280 atoms): 749 to 1,735 s each on 16 vCPUs (AMD EPYC, Intel Xeon).", "r²SCAN relaxation of the stack in our DFT code, 10 runs (280 atoms): 552 to 1,532 s each on 16 vCPUs (AMD EPYC, Intel Xeon).", "melt, quench and vibrations of the glass with PET-MAD, on its energy's gradient, 6 runs (108 atoms): 1,756 to 2,033 s each on 4 vCPUs (Intel Xeon).", "r²SCAN relaxation of the glass in our DFT code, 6 runs (108 atoms): 149 to 285 s each on 16 vCPUs (AMD EPYC, Intel Xeon).", "levels of the glass in our DFT code, once with HSE06 and twice with dielectric-dependent PBE0, 6 runs (108 atoms): 293 to 520 s each on 16 vCPUs (AMD EPYC, Intel Xeon)."]}